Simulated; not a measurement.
{"formula": "RbSnBrCl2", "space_group": "P2_1/m", "property": "orbital make-up of the electronic states", "method": {"name": "r²SCAN+rVV10, with Löwdin's projections of the states", "program": "our DFT code", "known_error": "In our tests on 61 crystals, our DFT code and VASP agreed within 0.05 eV on a centre and 1 point on a share nine times in ten, but another choice of orbitals often changes a share by 10 to 60% of itself, and typically moves a centre by 0.1 eV, or by 0.3 for an early metal's d and 0.7 for a metal's p."}, "notes": ["Our DFT code projects the states on free atoms' orbitals, made orthogonal by Löwdin's method, and our own script averages over energy, so counts and shares are approximate.", "A shell's centre is the mean energy of the middle 80% of its filled states, over all its element's atoms, and its marks are the means around their 10% and 90% points. Its count includes its share of the bonds, so a formally empty shell has one too.", "Energies are from the valence-band top, and states are counted down to −17 eV. A shell may have gaps between its marks, so its centre is a mean and needn't be a level. Weight in a distant band can pull a mark far out, and the centre too.", "The shares of the highest filled and the lowest empty state are means over any states that are degenerate with them. Those within 0.3 eV can differ, since a flatter band nearby can outweigh that state.", "The rest of the states lies in shells that aren't named, such as most elements' outer s, or in no orbital, as between the atoms. Most metals' empty p shells aren't projected on, so their neighbours' counts and shares take in part of that weight.", "These states are calculated without spin–orbit coupling, which would split Br 4p, Rb 4p and Sn 5p.", "The remaining notes are on the crystal's structure and ground state.", "The gap of a halide in r²SCAN+rVV10 is typically 25 to 35% too narrow, by our tests."], "structure": {"cell": {"a": 5.971, "b": 7.034, "c": 8.019, "beta": 104.9}, "sites": [["Rb", "2e", 0.1791, 0.25, 0.3106], ["Sn", "2e", 0.4022, 0.25, 0.8896], ["Br", "2e", 0.8509, 0.25, 0.8696], ["Cl", "4f", 0.3056, 0.5059, 0.6689]], "relaxed_in": "r²SCAN+rVV10", "starting_structure": "a calculated one, made by putting other elements into a structure from the Materials Project or the Crystallography Open Database and relaxing it with the learned potential PET-OMat"}, "values": {"filled_shells": {"Rb 4p": {"electrons_per_atom": 6.0, "centre_eV": -9.53, "lower_mark_eV": -9.6, "upper_mark_eV": -9.5}, "Sn 5s": {"electrons_per_atom": 1.8, "centre_eV": -4.67, "lower_mark_eV": -8.8, "upper_mark_eV": -0.3}, "Sn 5p": {"electrons_per_atom": 1.6, "centre_eV": null, "lower_mark_eV": null, "upper_mark_eV": -0.5}, "Br 4p": {"electrons_per_atom": 5.5, "centre_eV": -1.73, "lower_mark_eV": -3.5, "upper_mark_eV": -0.8}, "Cl 3p": {"electrons_per_atom": 5.5, "centre_eV": -2.33, "lower_mark_eV": -4.0, "upper_mark_eV": -1.3}}, "shares_within_0.3_eV_of_the_valence_band_top_percent": {"Br 4p": 33, "Sn 5s": 27, "Cl 3p": 19, "Sn 5p": 19, "the rest": 2}, "shares_within_0.3_eV_of_the_conduction_band_bottom_percent": {"Sn 5p": 70, "Cl 3p": 16, "Br 4p": 4, "the rest": 10}, "shares_of_the_highest_filled_state_percent": {"Br 4p": 35, "Sn 5s": 28, "Sn 5p": 20, "Cl 3p": 15, "the rest": 2}, "shares_of_the_lowest_empty_state_percent": {"Sn 5p": 71, "Cl 3p": 16, "Br 4p": 3, "the rest": 10}}, "ground_state": {"method": "r²SCAN+rVV10", "program": "our DFT code", "energy_above_hull_meV_per_atom": 12, "magnetic_order": "none"}, "notes_on_the_results": {"notes": ["Part of Sn 5p lies far down, among the s bands, which pull its lower mark down to −14.4 eV, and can pull its centre too, which comes out at −3.98 eV, so neither is given as a value.", "The highest energy at which Rb 4p holds most of the states is −9.42 eV, and the next band begins 2.65 eV above that."]}, "run_times": {"this_property": ["Our DFT code, r²SCAN+rVV10 single point with density of states (10 atoms, 80 k-points, 560-point k-mesh for the density of states): 14 s on 16 vCPUs (AMD EPYC)."]}}